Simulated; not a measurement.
{"formula": "CaBi2O4", "space_group": "C2/m", "property": "point defect", "of": {"defect": "Ca on Bi's site"}, "method": {"name": "HSE06 supercell at one k-point, with the atoms held where r²SCAN left them after a search in PBEsol, and corrected for its size", "program": "VASP 6.6.1, with our DFT code for the band gap and the permittivities, and pydefect 0.10.1 for the correction"}, "notes": ["Charges from +3 to −1 were calculated, in a supercell of 56 atoms whose images lie 9.7 Å apart. There, at one mean-value k-point, away from Γ, VASP relaxed 13 defect structures with PBEsol, and then, with r²SCAN, the best at each charge that the defect held. A relaxation stops, often at its first step in the second functional, once it is predicted to gain under 4 meV more in the first or 8 meV in the second, and that gain is counted. One that runs out of steps may have up to 50 meV left. The size correction (after Kumagai and Oba) uses a static permittivity of 7 to 43 by axis."], "caution": "Some of these results are doubtful; see the notes after them.", "structure": {"cell": {"a": 11.241, "b": 3.519, "c": 6.653, "beta": 112.82}, "sites": [["Ca", "2a", 0, 0, 0], ["Bi", "4i", 0.2131, 0, 0.7294], ["O", "4i", 0.1831, 0, 0.3236], ["O", "4i", 0.368, 0, 0.0434]], "relaxed_in": "r²SCAN", "starting_structure": "a calculated one from the Alexandria database"}, "values": {"stable_charges": null, "transition_levels": null}, "ground_state": {"method": "r²SCAN", "program": "our DFT code", "energy_above_hull_meV_per_atom": 27, "magnetic_order": "none"}, "notes_on_the_results": {"notes": ["VASP then ran HSE06 on three of the defect's structures and on the perfect cell, with the atoms held. Those are the states that were stable in r²SCAN or might become so, and the hybrid hasn't tested any other charge. The valence-band top is the perfect cell's highest level, moved by r²SCAN's step from its k-point to the true top, and the gap of 2.9 eV is HSE06's by our DFT code. These values leave out spin–orbit coupling, which narrows the ground state's gap by 0.07 eV.", "Its levels in HSE06 aren't settled, since not every run finished soundly.", "Counting from the valence-band top, the study from r²SCAN's energies, in the same gap, has (+1/−1) unsettled at 0.46 eV. Not all of that study's levels are settled.", "These further numbers aren't settled. By HSE06's own states, at +1 and −1, (+1/−1) lies 0.58 eV above the valence-band top.", "The remaining notes are on the crystal's structure and ground state.", "The crystal lies 27 meV per atom above another structure of this formula, one from the Materials Project in space group C2/c.", "Without spin–orbit coupling, a wide gap in r²SCAN of an oxide of Bi is typically within about 10% of the measured edge of absorption."], "on_the_method": {"known_error": "This sort of defect wasn't checked systematically, but donors' levels deeper than 0.1 eV were 0.3 eV from measured ones on average, and anion vacancies' 0.5 eV."}}, "run_times": {"this_property": ["Our DFT code, r²SCAN single point (7 atoms, 80 k-points): 6 s on 4 vCPUs (AMD EPYC).", "Our DFT code, HSE06 single point with band energies (7 atoms, 80 k-points, bands at 2 k-points): 36 s on 16 vCPUs (AMD EPYC).", "Our DFT code, r²SCAN single point with band energies (7 atoms, 225 k-points, bands at 4 k-points): 9 s on 4 vCPUs (AMD EPYC).", "Our DFT code, r²SCAN DFPT Γ-point phonons, permittivity and Born charges with their ground state (7 atoms, 120 k-points, further k-points of its own for the field's response): 20 s on 16 vCPUs (AMD EPYC).", "pydefect, finite-size charge corrections, 24 runs: 2 to 4 s each on 4 vCPUs, summing to 60 s.", "Its runs, timed or not, include those on the perfect crystal, and the semilocal search for the defect's structures."]}}